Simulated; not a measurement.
{"formula": "Bi2CuSbO6", "space_group": "P2_1/c", "property": "point defect", "of": {"defect": "F on O's site", "site": ["O", "4e", 0.3316, 0.7179, 0.4405]}, "method": {"name": "r²SCAN supercell at one k-point, searched from several starting structures in PBEsol, corrected for its size, and set against HSE06's band edges", "program": "VASP 6.6.1, with our DFT code for the band edges and the permittivity, and pydefect 0.10.1 for the correction"}, "notes": ["Only the nearest neighbours are listed, so longer bonds may be left out. In such a compound of Bi, HSE06's gap may be too wide as well as too narrow, and the levels' depths err with it. The edges' error also passes into the formation energies of charged states, and of those with a shallow or localised carrier.", "The remaining notes are on the crystal's structure and ground state.", "r²SCAN binds monovalent Cu in oxides too weakly against divalent Cu and the metal, by about 0.1 eV for each Cu atom in our test against measurement. So it makes Cu₂O unstable against CuO and Cu, though the real one is stable.", "r²SCAN puts Cu's and Ag's filled d levels too high, so such a compound's gap is typically 0.8 to 1.5 eV too narrow, and can close.", "With spin–orbit coupling a gap in r²SCAN is usually too narrow, so it needn't be nearer the real one than the gap without."], "caution": "Some of these results are doubtful; see the notes after them.", "values": {"host_band_gap_eV": 2.88, "stable_charges": [1, -1], "further_charges_may_be_stable": true, "transition_levels": [{"charges": "+1/-1", "above_valence_band_eV": 1.96, "below_conduction_band_eV": 0.92}], "formation_energy_with_fermi_level_at_valence_band_top_eV": {"+1": -0.77, "-1": 3.15}, "formation_energy_with_fermi_level_in_mid_gap_eV": 0.67, "growth_for_these_energies": {"favours_the_defect": "most", "chemical_potentials_from_elements_at_0_K_eV": {"F": -3.31, "O": -1.54}, "in_equilibrium_with": ["the phases into which the crystal would decompose, in its place", "elemental Cu", "solid Bi₂CuO₄ from the Materials Project", "solid BiOF from the Materials Project"]}}, "structure": {"cell": {"a": 5.828, "b": 6.482, "c": 9.003, "beta": 126.53}, "sites": [["Bi", "4e", 0.257, 0.0576, 0.756], ["Cu", "2a", 0, 0, 0], ["Sb", "2d", 0.5, 0, 0.5], ["O", "4e", 0.1549, 0.1194, 0.4582], ["O", "4e", 0.3316, 0.7179, 0.4405], ["O", "4e", 0.362, 0.0478, 0.2347]], "relaxed_in": "r²SCAN", "starting_structure": "a calculated one from the Alexandria database"}, "ground_state": {"method": "r²SCAN", "program": "our DFT code", "energy_above_hull_meV_per_atom": 99, "magnetic_order": "none"}, "notes_on_the_results": {"notes": ["Charges from +1 to −1 were calculated, in a supercell of 80 atoms whose images lie 11.1 Å apart. There, at one mean-value k-point, away from Γ, VASP relaxed 13 defect structures with PBEsol, and then, with r²SCAN, the best at each charge that the defect held. A relaxation stops, often at its first step in the second functional, once it is predicted to gain under 4 meV more in the first or 8 meV in the second, and that gain is counted. One that runs out of steps may have up to 50 meV left. The size correction (after Kumagai and Oba) uses a static permittivity of 26 to 196 by axis. Of three sites it is on the one that is lowest at a charge of +1, by 0.23 and 0.27 eV in PBEsol. Its other charges were started only there, and on another site its levels may differ.", "Aligned by the mean electrostatic potential, HSE06's valence-band top lies 0.93 eV below r²SCAN's, and its conduction-band bottom 0.17 eV above r²SCAN's, whose gap is 1.78 eV with the supercell's settings. These values leave out spin–orbit coupling, which narrows the ground state's gap by 0.37 eV. Unless it is said below, a deep level stays put while those edges move, so its depth changes by that edge's shift.", "The level (+1/−1) is where those two charges cross, but the charge 0 may be stable between them, since the search for a trapped electron found only one that has at most a quarter of its orbital on any one atom, and whose depth this method can't give. Such a carrier can still be a small polaron that one atom shares with its neighbours. By r²SCAN or r²SCAN+rVV10, with the self-interaction taken out, most that we examined had over two thirds of their orbital on seven atoms. The charge of −1 may not be stable at all, since the state at a charge of 0 may lie lower.", "At a charge of +1, it has 1 Sb at 2.07 Å, where O had 1 Sb at 1.99 Å and 1 Bi at 2.30 Å (of which 1 Bi is now 2.62 Å away). At a charge of −1, it has 1 Cu at 2.20 Å, 2 Bi at 2.27 to 2.48 Å and 1 O at 2.64 Å, where O had 1 Sb at 1.99 Å and 2 Bi at 2.30 to 2.55 Å (of which 1 Sb is now 2.85 Å away), and lies 0.9 Å off the site.", "These energies put the crystal 99 meV per atom above its competing phases of other formulas, so it is taken as level with them, which narrows the chemical potentials' range or fixes them.", "These further numbers aren't settled. A state at a charge of 0 isn't counted, since a carrier might trap itself more deeply. If it is counted, then by r²SCAN's own states, at +1, 0 and −1, the metastable (+1/0) lies 0.44 eV below the conduction-band bottom. At a charge of 0 the search for a trapped electron found one that is bound by 0.62 eV, but only 20% of it lies on its leading atom. The distortion that traps the electron costs 1.35 eV, so that its light would peak at 0.91 eV.", "F₂ and O₂ are taken as no richer than at 1000 K and 1 bar, and all else is at 0 K. With the Fermi level less than 0.77 eV above the valence-band top its energy is below zero, so it would form until it had pushed the Fermi level back. No growth is in equilibrium with so unstable a crystal. Its own atoms' chemical potentials are on average 0.10 eV higher than those that are used, and one element's may be many times that, which would shift the formation energies, but not the levels."], "on_the_method": {"known_error": "Twenty donors' levels were 0.15 eV from measured ones on average, but the seven deeper than 0.1 eV were 0.4 off and the worst 1.4; formation energies were 0.5 eV off for Schottky and Frenkel pairs, nearly all in halides, and a like calculation of neutral oxygen vacancies was 0.8 eV off."}}, "run_times": {"this_property": ["Our DFT code, r²SCAN single point (20 atoms, 36 k-points): 15 s on 4 vCPUs (AMD EPYC).", "Our DFT code, HSE06 single point with band energies (20 atoms, 36 k-points, bands at 4 k-points): 81 s on 16 vCPUs (AMD EPYC).", "Our DFT code, r²SCAN single point with band energies (20 atoms, 80 k-points, bands at 4 k-points): 35 s on 4 vCPUs (Intel Xeon).", "Our DFT code, r²SCAN DFPT Γ-point phonons, permittivity and Born charges with their ground state (20 atoms, 54 k-points, further k-points of its own for the field's response): 2.1 min on 16 vCPUs (Intel Xeon).", "Our DFT code, r²SCAN DFPT Γ-point phonons with their ground state (20 atoms, 224 k-points): 2.3 min on 16 vCPUs (AMD EPYC).", "pydefect, finite-size charge corrections, 20 runs: 2 to 4 s each on 4 vCPUs, summing to 63 s.", "Its runs, timed or not, include those on the perfect crystal, and any on an element, but not those behind its hull of competing phases."]}}